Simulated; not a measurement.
{"series": "The hops that limit the travel of guests with a vacancy of Ga in wurtzite GaN, at the charge -3", "what_changes": "the guest", "about": "These values are gathered from the members' own records, and the series may have further members that aren't given here. A pair of members is compared in the methods that have both. The methods disagree on it if two put it in opposite orders, each by more than any stated margin, and it's otherwise too close to tell if one is within that margin. Signs are counted likewise. A percentage is null where the mean size is within the margin. Agreement between methods doesn't show that they're right.", "quantities": [{"quantity": "the migration volume, in Å³", "methods_and_checks": ["Plane-wave PAW DFT, from supercells' stresses, with each method on its own lattice. This kind missed its check against measurements. The main methods missed five measured migration volumes, all small, by 93% of their mean size on average. Only one was in a host with a gap, germanium, where r²SCAN has the right sign but over twice the size. No saddle's anisotropy was checked. A migration volume can depend on the supercell's size, mostly in oxides and Ge. In r²SCAN a larger supercell changed 13 of 77 migration volumes by over 10% and 0.5 Å³, with a median of 19% among those. Ten of them were among the 32 in oxides, and two among the five in Ge."], "members": [{"member": "Al on a site of Ga paired with a vacancy of Ga", "note": "The atom that moves most is Al.", "r²SCAN": -3.3, "HSE06": -3.4, "PBEsol": -3.5}, {"member": "B on a site of Ga paired with a vacancy of Ga", "note": "The atom that moves most is B.", "r²SCAN": 6.5, "HSE06": 6.9, "PBEsol": 6.8}, {"member": "Fe on a site of Ga paired with a vacancy of Ga", "note": "The atom that moves most is Ga.", "r²SCAN": -2.8, "HSE06": -3.0, "PBEsol": -2.8}, {"member": "In on a site of Ga paired with a vacancy of Ga", "note": "The atom that moves most is Ga.", "r²SCAN": -2.7, "HSE06": -2.9, "PBEsol": -2.8}, {"member": "La on a site of Ga paired with a vacancy of Ga", "note": "The atom that moves most is Ga.", "r²SCAN": 2.6, "HSE06": 2.8, "PBEsol": 2.3}, {"member": "Sc on a site of Ga paired with a vacancy of Ga", "note": "The atom that moves most is Ga.", "r²SCAN": -2.0, "HSE06": -2.2, "PBEsol": -2.1}, {"member": "Y on a site of Ga paired with a vacancy of Ga", "note": "The atom that moves most is Ga.", "r²SCAN": 4.0, "HSE06": 4.3, "PBEsol": 3.9}], "agreement": {"margin": 0.7, "all methods": {"on_each_member's_sign": {"agree": 7, "disagree": 0}, "on_each_pair's_order": {"agree": 16, "disagree": 0, "too_close_to_tell": 5}}, "HSE06 against r²SCAN": {"on_each_member's_sign": {"agree": 7, "disagree": 0}, "on_each_pair's_order": {"agree": 17, "disagree": 0, "too_close_to_tell": 4}, "mean_difference": 0.0286, "mean_absolute_difference_as_percent_of_the_mean_size": 6.7, "mean_absolute_difference_in_changes_between_members_as_percent_of_their_mean_size": 6.6}, "PBEsol against r²SCAN": {"on_each_member's_sign": {"agree": 7, "disagree": 0}, "on_each_pair's_order": {"agree": 16, "disagree": 0, "too_close_to_tell": 5}, "mean_difference": -0.0714, "mean_absolute_difference_as_percent_of_the_mean_size": 4.6, "mean_absolute_difference_in_changes_between_members_as_percent_of_their_mean_size": 4.6}}}]}